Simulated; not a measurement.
{"formula": "Pt2SnSb3", "space_group": "Pm", "property": "optical response and colour of a metal", "method": {"name": "r²SCAN", "program": "dft", "known_error": "In our tests on 21 metals, its reflectance near 633 nm missed the measured one by 4 percentage points in the median, but by 19 to 28 in copper, TiN and AuAl₂, and in an earlier test by 38 in VN."}, "notes": ["The spectrum is that of independent particles, without local fields or spin–orbit coupling. The free electrons' damping isn't calculated, but taken as 0.1 eV. The transitions between bands are smeared by 0.1 eV, and their lifetimes, which would smooth peaks and dips, are left out.", "A reflectance is a flat surface's at normal incidence, and the colour is that of its mirror reflection in daylight. They and ε are means over polarisations. The film is free-standing and has that mean ε, and the sunlight is AM1.5G. The sphere is far smaller than the wavelength, and a value for a range is a mean over photon energy.", "The lowest plasmon is taken as the first energy at which ε₁ rises through zero with an ε₂ under 2, or under 5 if that zero is sharp. The strongest peak of energy loss can lie far higher. Over 8 eV ε₁ often grazes zero, so the plasmon can be many eV wide, and another zero could have counted. Its energy hasn't been tested against measurement."], "values": {"unscreened_plasma_energy_of_free_electrons_eV": 3.83, "least_unscreened_plasma_energy_over_polarisations_eV": 2.5, "polarisation_of_plasmon_and_onset": "in the direction in which the crystal conducts best", "lowest_plasmon_eV": 16.64, "interband_onset_eV": null, "reflectance_percent": {"450 nm": 57, "550 nm": 53, "633 nm": 51, "650 nm": 51}, "permittivity_at_633_nm": {"ε1": 13, "ε2": 23}, "interband_ε2": {"0.5 eV": 39, "0.75 eV": 17, "1 eV": 16, "1.25 eV": 17, "1.5 eV": 18, "2 eV": 23, "3 eV": 24, "5 eV": 8.0}, "colour_CIELAB": {"L*": 78, "a*": 0, "b*": -4, "C*": 4}, "sunlight_absorbed_by_an_opaque_piece_percent": 46, "daylight_through_a_10_nm_film_percent": 17, "width_of_hyperbolic_range_eV": 0.0, "absorption_of_a_small_sphere_in_water_um2_per_um3": {"400 to 700 nm": 8.9, "700 to 1350 nm": 4.8}, "mean_interband_ε2_from_800_to_2500_nm": 19}, "structure": {"cell": {"a": 5.368, "b": 4.005, "c": 6.607, "beta": 90.85}, "sites": [["Pt", "1a", 0, 0, 0], ["Pt", "1b", 0.4933, 0.5, 0.5031], ["Sn", "1a", 0.7845, 0, 0.3626], ["Sb", "1a", 0.2034, 0, 0.6337], ["Sb", "1b", 0.289, 0.5, 0.135], ["Sb", "1b", 0.7076, 0.5, 0.8682]], "relaxed_in": "r²SCAN", "starting_structure": "a calculated one, made by putting other elements into a structure from the Materials Project or the Crystallography Open Database and relaxing it with the learned potential PET-OMat"}, "ground_state": {"method": "r²SCAN", "program": "dft", "energy_above_hull_meV_per_atom": 0, "magnetic_order": "none"}, "notes_on_the_results": {"notes": ["The free electrons' plasma energy is 3.83 eV (4.9 along b, 3.7 nearly perpendicular to the bc plane and 2.5 at 6° from c). The plasmon is given for light polarised in the direction in which the crystal conducts best. That polarisation's ε₁ first rises through zero at 1.03 eV, but with an ε₂ of 22 that is too damped to count as a plasmon. The lowest zero that is sharp, or has little loss, is the plasmon at 16.64 eV.", "Up to 8 eV, the mean ε₂ of the transitions between bands has a local peak of 29 at 2.6 eV. For light polarised in the direction in which the crystal conducts best, the ε₂ of the transitions between bands is already over 1 at 0.3 eV, the lowest energy that is looked at, so no onset is given. A clear window, in which it stays under 1 just above the plasmon, is looked for only where the plasmon lies under 5 eV.", "The absorption of a small sphere of it in water has no strong, clear peak between 0.5 and 5 eV, but rises to 69 μm² per μm³ by 5 eV. The sphere's plasmon needs ε₁ near −3.5 and a small ε₂.", "From 0.39 eV to 1.02 eV, ε₁ is negative for one polarisation and positive for another, and that is the widest of several such stretches. But to count as hyperbolic it has to be larger in size than ε₂ in both, and no such range is 0.05 eV wide. Within that stretch it comes nearest at 0.80 eV, where ε is −16 + 18i nearly perpendicular to the bc plane and 14 + 15i at 9° from c."]}, "run_times": {"this_property": ["r²SCAN single point with independent-particle optics (6 atoms, 420 k-points, 210-point k-mesh for the optics, 100 bands, k·p interpolation between the k-points): 1.7 min on 4 vCPUs (AMD EPYC)."]}}